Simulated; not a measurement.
{"formula": "TbRh3B", "space_group": "Pm-3m", "property": "orbital make-up of the electronic states", "method": {"name": "r²SCAN, with Löwdin's projections of the states", "program": "our DFT code", "known_error": "In our tests on 61 crystals, our DFT code and VASP agreed within 0.05 eV on a centre and 1 point on a share nine times in ten, but another choice of orbitals often changes a share by 10 to 60% of itself, and typically moves a centre by 0.1 eV, or by 0.3 for an early metal's d and 0.7 for a metal's p."}, "notes": ["Our DFT code projects the states on free atoms' orbitals, made orthogonal by Löwdin's method, and our own script averages over energy, so counts and shares are approximate.", "A shell's centre is the mean energy of the middle 80% of its filled states, over all its element's atoms, and its marks are the means around their 10% and 90% points. Its count includes its share of the bonds, so a formally empty shell has one too.", "Energies are from the Fermi level, and states are counted down to −12 eV, or −17 for Tb 5d and B 2p. A shell may have gaps between its marks, so its centre is a mean and needn't be a level. Weight in a distant band can pull a mark far out, and the centre too.", "Densities of states are of both spins, and are converged to about 5%, except beside narrow peaks and in dips. Those at the Fermi level are averaged over about 0.1 eV, so beside a steep edge they take in its tail.", "The rest of the states lies in shells that aren't named, such as most elements' outer s, or in no orbital, as between the atoms. Most metals' empty p shells aren't projected on, so their neighbours' counts and shares take in part of that weight.", "The d shell of Tb is wide enough to take in part of the neighbours' states, so its weight in the filled states and at the Fermi level can be too high.", "The remaining notes are on the crystal's structure and ground state.", "Tb is calculated as trivalent, with its 4f electrons held in the core, so their moment and levels are left out. Its PAW file is pslibrary's, regenerated with an added f projector that was set by agreement with VASP."], "caution": "The crystal's structure or ground state is in some doubt; see the notes after the results.", "values": {"filled_shells": {"Tb 5d": {"electrons_per_atom": 2.0, "centre_eV": -2.67, "lower_mark_eV": -4.8, "upper_mark_eV": -0.9}, "Rh 4d": {"electrons_per_atom": 8.3, "centre_eV": -2.55, "lower_mark_eV": -4.9, "upper_mark_eV": -0.9}, "B 2p": {"electrons_per_atom": 2.4, "centre_eV": -4.34, "lower_mark_eV": -6.1, "upper_mark_eV": -1.3}}, "states_at_the_fermi_level_per_eV_per_atom": 0.61, "mean_states_per_eV_per_atom_in_ranges_from_the_fermi_level": {"−1.5 to 0 eV": 1.02, "−0.3 to 0 eV": 0.61, "0 to 0.3 eV": 0.47, "0 to 1.5 eV": 0.17}, "shares_at_the_fermi_level_percent": {"Rh 4d": 93, "Tb 5d": 2, "B 2p": 1, "the rest": 4}, "states_at_the_fermi_level_per_eV_per_atom_of_its_element": {"Tb 5d": 0.063, "Rh 4d": 0.94, "B 2p": 0.024}}, "structure": {"cell": {"a": 4.175}, "sites": [["Tb", "1a", 0, 0, 0], ["Rh", "3c", 0, 0.5, 0.5], ["B", "1b", 0.5, 0.5, 0.5]], "relaxed_in": "r²SCAN", "starting_structure": "a measured one from the Crystallography Open Database"}, "ground_state": {"method": "r²SCAN", "program": "our DFT code", "energy_above_hull_meV_per_atom": 0, "magnetic_order_without_4f_moments": "ferromagnetic", "kind_of_order_is_decided_in_this_method": false}, "notes_on_the_results": {"notes": ["Within 1.5 eV of the Fermi level the density of states, per eV and atom and averaged over about 0.1 eV, is highest (1.94) at −1.40 eV. Within 1.5 eV of the Fermi level it is lowest (0.034) at +0.70 eV.", "The remaining notes are on the crystal's structure and ground state.", "The magnetic order is undecided, since the lowest states are too close to rank with confidence. DFT often gives a metal weak moments, outside its 4f shells, that the real one lacks, so this one's may not be real."]}, "run_times": {"this_property": ["Our DFT code, r²SCAN single point with density of states (5 atoms, 9×9×9 k-mesh, 16×16×16 k-mesh for the density of states, spin-polarised): 29 s on 4 vCPUs (AMD EPYC)."]}}